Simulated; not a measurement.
{"formula": "TaF5", "space_group": "Pnma", "property": "spin–orbit splittings at the band edges", "method": {"name": "r²SCAN with spin–orbit coupling", "program": "dft", "known_error": "In our tests on 11 semiconductors with no atom heavier than tellurium, r²SCAN's split-off energies were typically 5% under the measured ones (in Carrier and Wei, arXiv:cond-mat/0403409), while its gaps are usually too narrow, and its spin splittings have had only one test against measurement (Sakano et al., arXiv:1205.3005)."}, "notes": ["The bands, and so the gap, were made self-consistent with spin–orbit coupling, with no atom moved.", "The crystal has an inversion, which with time reversal keeps every level twofold, so no band's spins are split.", "Coordinates of k are in the reciprocal axes of the conventional cell.", "The remaining notes are on the crystal's structure and ground state.", "The gap of a halide in r²SCAN+rVV10 is typically 25 to 35% too narrow, by our tests."], "caution": "The crystal's structure or ground state is in some doubt; see the notes after the results.", "values": {"r²SCAN_gap_without_the_coupling_eV": 6.4, "r²SCAN_gap_with_the_coupling_eV": 6.36, "valence_top_at": "near k = (0, 0.33, 0.33)", "conduction_bottom_at": "near k = (0, 0, 0.42)", "valence_spin_splitting_meV": 0, "valence_spin_splitting_coefficient_α_eV_Å": 0, "conduction_spin_splitting_meV": 0, "conduction_spin_splitting_coefficient_α_eV_Å": 0}, "structure": {"cell": {"a": 13.38, "b": 5.622, "c": 4.806}, "sites": [["Ta", "4c", 0.0943, 0.25, 0.1776], ["F", "4a", 0, 0, 0], ["F", "4c", 0.1461, 0.25, 0.8172], ["F", "4c", 0.493, 0.25, 0.0552], ["F", "8d", 0.1717, 0.0058, 0.308]], "relaxed_in": "r²SCAN+rVV10", "starting_structure": "a guess, made by putting other elements into another crystal's structure, and relaxing or resizing it with learned potentials"}, "ground_state": {"method": "r²SCAN+rVV10", "program": "dft", "energy_above_hull_meV_per_atom": 16, "magnetic_order": "none"}, "notes_on_the_results": {"notes": ["Without the coupling, neither edge is a threefold level that lies clear of the other bands, so no split-off energy is given.", "The remaining notes are on the crystal's structure and ground state.", "The crystal's relaxation began in space group P2_12_12_1 with 24 atoms in the primitive cell, and ended within 0.03 Å of the higher symmetry of space group Pnma.", "The crystal lies 16 meV per atom above another structure of this formula, a measured one (COD 1528377) in space group C2/m."]}, "run_times": {"this_property": ["r²SCAN single point (24 atoms, 24 k-points): 16 s on 4 vCPUs (AMD EPYC).", "r²SCAN single point (24 atoms, 120 k-points): 12 s on 16 vCPUs (AMD EPYC).", "r²SCAN single point with band energies, 2 runs (24 atoms, 24 k-points): 12 s (bands at 77 k-points) and 13 s (bands at 45 k-points) on 16 vCPUs (AMD EPYC).", "r²SCAN+SOC single point with band energies (24 atoms, 24 k-points, with a search for the band edges over many further k-points): 28 s on 16 vCPUs (AMD EPYC).", "Together these used 18 vCPU-minutes."]}}